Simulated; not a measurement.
{"material": "amorphous SiO₂/largely crystalline HfO₂ with an oxide layer of 50% B and 50% Sc, at 10.9×10¹⁴ cations/cm²", "family": "thinner and thicker dipole layers between amorphous silica and largely crystalline hafnia", "design": {"dopant": "Sc", "codopant": "B", "share": 50, "cations": 12}, "added_cations_1e14_per_cm2": {"B": 5.44, "Sc": 5.44}, "method": "Learned potentials made this structure. NEP89 quenched the two films, and PET-MAD relaxed them, and then, with every mass set to 25 u, melted the middle of the stack at 5000 K, held it at 3200 K for 4.5 ps, cooled it to 1400 K in 9 ps and then to 100 K, and relaxed it. r²SCAN at 500 eV (PAW, Γ point, dipole correction) then relaxed it for up to 12 steps, towards 0.12 eV/Å. Atoms tagged 0 stayed where the potentials put them, and those tagged 2 moved as one body. The undoped stacks' and crystalline oxides' values were calculated beforehand in the DFT code, with the same PAW files. A threshold shift is the vacuum step of a blank, which is the same stack with a layer of HfO₂, less this stack's. The blank's layer has as many cations as this one. What HSE06 adds to the blank is taken from a blank with eight. No cell was tested for whether bonds still join the silica to the hafnia.", "check_against_measurements": "At this dose the method failed its check. With La, Al and Y, mean shifts from the blank were 0.37 V off, where predicting no shift gives 0.29, though the three came out in the measured order. From the stack with no layer, which wasn't the check's zero, they were 0.20 V off. The measured values were interpolated or scaled from other doses, and the other elements and quantities are unchecked at this one. No measured shift was compared for B. Measured with Sc alone, in other stacks: −0.05 V for a whole film of its oxide, with fixed charge taken out (Adachi et al., ECS Transactions 11(4), 157, 2007).", "limits": "There is no silicon channel, gate metal or fixed charge, and the layer was put at the interface by hand. The potentials have no explicit long-range electrostatics. PET-MAD's energies favour large dipoles more than r²SCAN's do, so it probably exaggerates differences between layers. The slab's free faces can set its gap. The melt's height is fixed by an assumed volume for each oxide, which the added thickness mostly repeats.", "note": "This is one small glass. Its step scatters from glass to glass by 0.6 to 1.2 V, depending on the layer, so only the mean of many is a prediction. A state's shares are as the DFT code divides it among the atoms, and another division would give other shares.", "zero_of_the_shifts": "The blank only adds HfO₂ to HfO₂, which should shift nothing, yet its vacuum step lies 0.41 ± 0.05 V from that of the stack with no layer, for an unknown cause. So the zero of these shifts is unsure by about that much, and those from the blank were mostly more negative than the measured ones. This layer's mean shift is negative from the blank and positive from the stack with no layer, so the calculation doesn't show which way it moves a threshold.", "threshold_shift_of_all_cells_V": {"mean": -0.246, "standard_error": 0.081, "cells": 127, "mean_from_the_stack_with_no_layer": 0.161}, "r2SCAN": {"vacuum_step_hafnia_less_silica_eV": -1.703, "slab_gap_eV": 3.911, "highest_filled_state_shares": {"O": 0.95, "Si": 0.01, "Hf": 0.01, "B": 0.02, "Sc": 0.01}, "lowest_empty_state_shares": {"O": 0.39, "Si": 0.0, "Hf": 0.61, "B": 0.0, "Sc": 0.0}, "threshold_shift_V": 0.364, "largest_force_left_eV_per_angstrom": 0.11, "dopants": {"B": {"effective_coordination_number": 2.96, "oxygen_bond_angstrom": 1.372, "share_of_its_oxygens_on_Si": 0.31, "share_of_its_oxygens_on_Hf": 0.38}, "Sc": {"effective_coordination_number": 5.05, "oxygen_bond_angstrom": 2.106, "share_of_its_oxygens_on_Si": 0.24, "share_of_its_oxygens_on_Hf": 0.64}}, "Si_O_Si_bridges": 42, "oxygens_on_one_Si": 12, "O_O_bonds": 0}, "structure_from_the_learned_potentials": {"cell_angstrom": [10.5, 10.5, 30.0], "elements": "O O O O O O O O O O Si O O Si O Si O Si Si Si O O Si O Si Si O O O O O O O O O Si Si Si Si O O O O Si Si Si Si O O O O O O Si O Si Si Si O Si Si O O O Si O O O O O O O Hf O O Hf O O O Hf Hf O Hf O Hf Hf Hf Hf O Hf O O Hf O O O Hf Hf Hf O O O O O O O O O O O O Hf Hf O Hf Hf O O O Hf O O Hf O O O O O Hf O O O O O O Hf O O Hf O O O O Hf O O O O B Sc B B O Sc Sc Sc O O B O Sc Sc O O O O B O O O O O B O", "tags": "000000101001100110010111001110000001011111110011010100101011101010111111111211222211112211212122112222211112221211221211111121212122122122112222111111111111111111111111111111", "positions_angstrom": [[5.554, 1.892, 6.331], [6.562, 4.452, 5.823], [10.26, 9.547, 7.768], [0.335, 1.472, 8.887], [4.855, 10.169, 7.695], [3.696, 0.195, 5.355], [7.618, 1.744, 14.004], [0.95, 10.071, 5.442], [10.296, 7.917, 12.382], [6.982, 8.707, 7.796], [5.445, 3.518, 6.625], [4.056, 8.852, 13.811], [3.177, 0.684, 14.998], [2.313, 3.588, 6.259], [0.058, 5.784, 8.034], [4.468, 6.312, 9.628], [2.812, 4.632, 11.651], [0.138, 5.9, 6.419], [1.889, 1.726, 8.491], [2.983, 4.148, 15.36], [4.656, 7.613, 8.6], [9.999, 5.4, 12.883], [3.536, 5.966, 12.277], [8.453, 4.246, 9.573], [2.177, 0.62, 5.815], [10.296, 10.442, 9.097], [5.794, 2.974, 12.552], [10.36, 0.089, 12.699], [7.025, 1.027, 11.417], [8.821, 9.131, 5.738], [3.919, 3.954, 6.167], [5.776, 3.847, 8.215], [0.394, 7.495, 6.07], [2.238, 0.575, 7.423], [6.264, 9.827, 5.555], [4.481, 10.247, 14.554], [7.304, 8.705, 6.183], [1.81, 1.503, 15.441], [9.936, 5.122, 9.438], [7.838, 6.725, 12.33], [8.658, 0.24, 9.386], [5.935, 5.623, 9.945], [3.969, 6.922, 11.042], [2.379, 4.092, 10.125], [7.601, 5.665, 6.265], [6.919, 4.729, 9.019], [7.535, 10.301, 10.49], [8.684, 6.758, 15.311], [7.612, 5.646, 7.887], [3.343, 5.161, 9.224], [9.173, 5.46, 5.818], [8.384, 9.306, 11.444], [2.057, 3.175, 7.806], [10.387, 9.056, 6.226], [0.351, 9.633, 10.372], [5.102, 0.3, 6.211], [5.449, 4.074, 13.668], [5.566, 8.991, 8.561], [0.754, 4.308, 9.983], [9.978, 9.357, 11.75], [6.515, 1.526, 12.868], [7.103, 7.134, 5.728], [4.247, 3.506, 14.574], [1.957, 2.213, 5.392], [9.403, 6.586, 11.988], [1.336, 4.87, 5.909], [6.143, 9.585, 9.962], [4.949, 5.532, 13.054], [0.736, 1.537, 14.271], [9.657, 6.384, 10.396], [2.613, 2.421, 9.897], [6.943, 8.269, 15.08], [4.637, 2.844, 19.217], [8.399, 1.536, 20.935], [8.254, 6.472, 20.93], [1.303, 7.12, 23.113], [4.969, 6.824, 20.749], [5.02, 1.657, 17.642], [8.302, 5.754, 24.589], [10.053, 4.455, 24.218], [4.805, 1.871, 23.116], [4.805, 5.752, 24.585], [10.109, 5.558, 20.529], [9.776, 3.883, 19.401], [10.482, 5.369, 14.78], [9.963, 0.15, 20.533], [6.551, 9.704, 24.215], [6.555, 4.458, 24.216], [9.718, 3.782, 15.525], [6.609, 10.402, 20.596], [6.551, 8.231, 22.823], [10.181, 1.419, 18.89], [1.302, 1.869, 23.117], [1.236, 6.852, 20.997], [1.301, 8.56, 24.638], [8.3, 0.502, 24.592], [4.654, 8.028, 19.086], [1.181, 2.845, 19.469], [10.05, 9.706, 24.216], [3.054, 2.981, 22.831], [10.053, 2.981, 22.83], [8.3, 8.561, 24.635], [4.806, 3.311, 24.642], [2.865, 6.889, 19.084], [3.267, 9.47, 18.679], [4.77, 9.481, 20.728], [4.652, 4.356, 20.758], [4.799, 0.502, 24.588], [10.053, 8.231, 22.826], [3.052, 8.232, 22.826], [4.907, 6.95, 17.39], [8.302, 7.119, 23.111], [2.956, 5.441, 20.496], [6.732, 3.5, 19.726], [4.802, 7.12, 23.111], [3.054, 4.455, 24.218], [1.241, 1.593, 21.024], [1.303, 5.75, 24.586], [1.392, 0.718, 16.787], [6.45, 5.322, 20.578], [10.127, 6.808, 18.982], [1.278, 4.319, 20.866], [1.2, 8.118, 19.136], [1.349, 9.568, 20.575], [8.303, 3.312, 24.642], [8.331, 1.298, 16.905], [10.05, 5.702, 22.63], [6.993, 0.881, 18.947], [8.303, 1.869, 23.118], [4.781, 1.572, 20.866], [1.302, 3.309, 24.645], [3.045, 0.453, 22.631], [7.617, 3.906, 17.384], [3.053, 5.704, 22.631], [10.048, 0.453, 22.632], [3.1, 0.16, 20.533], [4.802, 8.56, 24.639], [6.55, 0.454, 22.631], [8.311, 2.445, 18.792], [8.29, 9.335, 20.761], [1.3, 0.501, 24.59], [6.554, 5.704, 22.628], [6.555, 2.982, 22.828], [3.051, 9.707, 24.216], [8.396, 8.708, 16.911], [1.816, 4.631, 14.416], [5.362, 4.628, 17.695], [2.739, 6.914, 13.33], [6.77, 4.829, 17.918], [8.018, 2.968, 15.497], [3.005, 8.014, 14.102], [4.57, 5.682, 17.134], [2.368, 2.861, 16.161], [6.992, 6.579, 14.009], [3.496, 0.47, 17.268], [6.788, 10.387, 17.158], [3.539, 5.325, 16.332], [9.919, 9.361, 18.918], [10.472, 0.375, 14.024], [0.878, 6.611, 16.032], [8.381, 7.971, 19.034], [10.086, 10.269, 16.986], [6.731, 4.522, 14.566], [2.853, 1.519, 19.044], [2.884, 3.986, 18.984], [7.117, 5.934, 18.676], [8.067, 7.929, 15.767], [5.07, 10.047, 16.072], [10.003, 10.124, 15.021], [2.264, 8.383, 15.182], [6.476, 8.933, 18.8], [5.384, 0.511, 13.484], [1.386, 7.827, 16.094], [1.068, 8.631, 17.167]]}, "structure_after_r2SCAN": {"cell_angstrom": [10.5, 10.5, 30.0], "elements": "O O O O O O O O O O Si O O Si O Si O Si Si Si O O Si O Si Si O O O O O O O O O Si Si Si Si O O O O Si Si Si Si O O O O O O Si O Si Si Si O Si Si O O O Si O O O O O O O Hf O O Hf O O O Hf Hf O Hf O Hf Hf Hf Hf O Hf O O Hf O O O Hf Hf Hf O O O O O O O O O O O O Hf Hf O Hf Hf O O O Hf O O Hf O O O O O Hf O O O O O O Hf O O Hf O O O O Hf O O O O B Sc B B O Sc Sc Sc O O B O Sc Sc O O O O B O O O O O B O", "tags": "000000101001100110010111001110000001011111110011010100101011101010111111111211222211112211212122112222211112221211221211111121212122122122112222111111111111111111111111111111", "positions_angstrom": [[5.554, 1.892, 6.331], [6.562, 4.452, 5.823], [10.26, 9.547, 7.768], [0.335, 1.472, 8.887], [4.855, 10.169, 7.695], [3.696, 0.195, 5.355], [7.594, 1.43, 14.047], [0.95, 10.071, 5.442], [10.371, 7.796, 12.335], [6.982, 8.707, 7.796], [5.445, 3.518, 6.625], [4.079, 8.561, 13.731], [3.21, 0.304, 15.009], [2.313, 3.588, 6.259], [0.058, 5.784, 8.034], [4.472, 6.303, 9.639], [2.861, 4.487, 11.622], [0.138, 5.9, 6.419], [1.889, 1.726, 8.491], [2.995, 3.749, 15.385], [4.656, 7.613, 8.6], [10.12, 5.251, 12.842], [3.596, 5.776, 12.288], [8.449, 4.204, 9.541], [2.177, 0.62, 5.815], [10.296, 10.442, 9.097], [5.828, 2.752, 12.574], [10.212, -0.133, 12.841], [7.106, 0.877, 11.449], [8.821, 9.131, 5.738], [3.919, 3.954, 6.167], [5.776, 3.847, 8.215], [0.394, 7.495, 6.07], [2.238, 0.575, 7.423], [6.264, 9.827, 5.555], [4.52, 9.94, 14.496], [7.304, 8.705, 6.183], [1.876, 1.092, 15.554], [9.941, 5.076, 9.417], [7.925, 6.575, 12.446], [8.661, 0.21, 9.38], [5.948, 5.627, 9.948], [4.004, 6.816, 11.11], [2.398, 4.044, 10.086], [7.601, 5.665, 6.265], [6.919, 4.729, 9.019], [7.567, 10.19, 10.468], [8.766, 6.377, 15.319], [7.612, 5.646, 7.887], [3.35, 5.154, 9.217], [9.173, 5.46, 5.818], [8.414, 9.119, 11.336], [2.057, 3.175, 7.806], [10.387, 9.056, 6.226], [0.36, 9.668, 10.402], [5.102, 0.3, 6.211], [5.478, 3.826, 13.709], [5.566, 8.991, 8.561], [0.774, 4.274, 9.954], [9.982, 9.236, 11.736], [6.52, 1.294, 12.881], [7.103, 7.134, 5.728], [4.301, 3.194, 14.602], [1.957, 2.213, 5.392], [9.473, 6.457, 12.008], [1.336, 4.87, 5.909], [6.14, 9.545, 9.968], [4.986, 5.286, 13.081], [0.716, 1.139, 14.471], [9.638, 6.307, 10.402], [2.641, 2.374, 9.87], [7.086, 7.99, 15.243], [4.68, 2.077, 19.32], [8.45, 0.716, 21.049], [8.324, 5.623, 21.048], [1.369, 6.246, 23.198], [5.024, 6.009, 20.858], [5.136, 0.878, 17.784], [8.369, 4.881, 24.674], [10.119, 3.581, 24.303], [4.872, 0.997, 23.201], [4.872, 4.878, 24.67], [10.169, 4.769, 20.598], [9.84, 3.118, 19.455], [10.551, 5.036, 14.735], [10.032, -0.605, 20.61], [6.617, 8.83, 24.3], [6.622, 3.585, 24.301], [9.732, 3.475, 15.486], [6.704, 9.647, 20.63], [6.618, 7.357, 22.908], [10.222, 0.66, 18.929], [1.368, 0.995, 23.203], [1.3, 6.035, 21.07], [1.368, 7.686, 24.724], [8.367, -0.372, 24.678], [4.771, 7.28, 19.202], [1.252, 2.061, 19.533], [10.117, 8.832, 24.301], [3.12, 2.107, 22.917], [10.119, 2.107, 22.915], [8.366, 7.687, 24.72], [4.873, 2.438, 24.728], [2.959, 6.163, 19.172], [3.484, 8.776, 18.748], [4.869, 8.676, 20.86], [4.703, 3.551, 20.848], [4.866, -0.372, 24.673], [10.119, 7.357, 22.911], [3.119, 7.358, 22.911], [5.039, 6.367, 17.425], [8.369, 6.245, 23.196], [3.02, 4.662, 20.558], [6.77, 2.726, 19.762], [4.868, 6.246, 23.197], [3.12, 3.581, 24.303], [1.273, 0.788, 21.088], [1.37, 4.877, 24.672], [1.518, 0.267, 16.901], [6.504, 4.535, 20.669], [10.178, 6.064, 19.064], [1.342, 3.518, 20.928], [1.255, 7.347, 19.211], [1.464, 8.769, 20.636], [8.37, 2.438, 24.728], [8.386, 0.784, 16.891], [10.116, 4.829, 22.716], [7.227, 0.082, 18.964], [8.369, 0.995, 23.203], [4.887, 0.756, 20.932], [1.368, 2.435, 24.731], [3.112, -0.42, 22.717], [7.635, 3.309, 17.449], [3.119, 4.83, 22.717], [10.115, -0.421, 22.718], [3.212, -0.646, 20.601], [4.869, 7.686, 24.724], [6.616, -0.42, 22.717], [8.354, 1.756, 18.779], [8.359, 8.537, 20.834], [1.366, -0.373, 24.675], [6.621, 4.83, 22.714], [6.622, 2.108, 22.914], [3.118, 8.833, 24.302], [8.573, 8.198, 17.038], [1.854, 4.229, 14.411], [5.375, 4.017, 17.697], [2.759, 6.612, 13.404], [6.759, 4.211, 17.965], [8.073, 2.599, 15.525], [3.091, 7.708, 14.146], [4.622, 5.121, 17.173], [2.404, 2.474, 16.205], [7.041, 6.315, 14.081], [3.56, -0.268, 17.312], [6.87, 9.785, 17.101], [3.525, 4.873, 16.422], [10.025, 8.621, 19.023], [10.464, -0.012, 14.174], [0.97, 6.266, 15.984], [8.449, 7.303, 19.095], [10.209, 9.731, 17.129], [6.763, 4.258, 14.611], [2.938, 0.766, 19.15], [2.94, 3.237, 19.05], [7.109, 5.26, 18.794], [8.218, 7.529, 15.854], [5.136, 9.619, 15.969], [10.12, 9.623, 15.145], [2.492, 8.034, 15.334], [6.555, 8.216, 18.882], [5.375, 0.252, 13.423], [1.565, 7.428, 16.168], [1.281, 8.142, 17.316]]}, "run_times": ["melt and quench of 2 cells with the learned potential PET-MAD, 64 runs (174 atoms): 3,039 to 5,379 s each on 4 vCPUs (AMD EPYC).", "r²SCAN relaxation, 127 runs (174 atoms): 98 to 826 s each on 16 vCPUs (AMD EPYC, Intel Xeon).", "HSE06 single point, 4 runs (174 atoms): 584 to 919 s each on 16 vCPUs (AMD EPYC, Intel Xeon)."]}